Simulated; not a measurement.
{"formula": "Rb2HgMnBr6", "space_group": "C2/m", "property": "band gap", "method": {"name": "HSE06, without phonons or spin–orbit coupling, but for the values that name the coupling", "program": "dft", "known_error": "We have no test on such magnets, and in our tests on 44 magnetic insulators of 3d metals HSE06 missed the measured gap by 0.7 eV on average."}, "notes": ["Whether the gap is direct is judged in the zone of the magnetic cell, which is twice as large as the crystal's primitive cell and folds its bands.", "That is with the moments along c, and is only an estimate, since a magnet's band edges may be other states in the two methods.", "The remaining notes are on the crystal's structure and ground state.", "The crystal's structure is within 0.1 Å of space group I4/m.", "r²SCAN+U+rVV10 can choose the wrong magnetic order, or give one to a crystal that really has none."], "values": {"band_gap_eV": 1.59, "gap_type": "direct", "least_direct_gap_eV": 1.59, "band_gap_with_spin_orbit_eV": 1.58, "sizes_of_the_largest_moments_within_atomic_spheres_μB": {"Mn": 4.52}}, "structure": {"cell": {"a": 10.512, "b": 11.259, "c": 7.44, "beta": 134.82}, "sites": [["Rb", "4g", 0, 0.25, 0], ["Hg", "2c", 0, 0, 0.5], ["Mn", "2d", 0, 0.5, 0.5], ["Br", "4h", 0, 0.2608, 0.5], ["Br", "4i", 0.1947, 0, 0.3825], ["Br", "4i", 0.3133, 0, 0.0097]], "relaxed_in": "r²SCAN+U+rVV10 (U = 1.7 eV on Mn)", "starting_structure": "a calculated one from the Alexandria database"}, "ground_state": {"method": "r²SCAN+U+rVV10", "program": "dft", "energy_above_hull_meV_per_atom": 30, "band_gap_eV": 1.05, "band_gap_with_spin_orbit_eV": 1.04, "magnetic_order": "antiferromagnetic"}, "notes_on_the_results": {"notes": ["The gap with spin–orbit coupling is HSE06's, less the 0.01 eV that the coupling takes from the gap in r²SCAN+U+rVV10 on this structure.", "The remaining notes are on the crystal's structure and ground state.", "The crystal's relaxation began in space group P-1 with 10 atoms in the primitive cell, and ended within 0.03 Å of the higher symmetry of space group C2/m."]}, "run_times": {"this_property": ["HSE06 single point with band energies (20 atoms, 12 k-points, bands at 3 k-points, spin-polarised): 30 s on 32 vCPUs (Intel Xeon)."]}}